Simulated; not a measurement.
{"formula": "C14H11F2N3S", "space_group": "P-1", "property": "Bader charges", "method": {"name": "r²SCAN+rVV10, with Bader's analysis of the density", "program": "our DFT code", "known_error": "In our tests on over 100 crystals, our DFT code's and VASP's mean charges of an element differed by 0.01 e in the median, and by about 0.3 e at most, in perchlorates, where our DFT code's match a calculation with all the electrons."}, "notes": ["Sites are numbered by element in the order of the structure's list, and are given only where an element's atoms differ by 0.05 e or more.", "A Bader charge is not an oxidation state: in a salt it's usually smaller, and in an alloy it also counts how the atoms share the space.", "Our own script averages the atoms' charges, and gives any maximum of the density on a bond between two like atoms of a non-metal or metalloid to those atoms.", "The remaining notes are on the crystal's structure and ground state.", "In a crystal of molecules, the gap in r²SCAN+rVV10 was typically 35 to 45% narrower than by G₀W₀ in our tests."], "caution": "The crystal's structure or ground state is in some doubt; see the notes after the results.", "values": {"mean_charges_e": {"C": 0.3, "H": 0.08, "N": -1.27, "S": 0.18, "F": -0.69}, "charges_of_unlike_sites_e": {"C1": 0.02, "C2": 0.03, "C3": -0.02, "C4": 0.45, "C5": 0.35, "C6": 0.49, "C7": 0.25, "C8": 0.93, "C9": 0.45, "C10": 0.93, "C11": 0.04, "C12": 0.34, "C13": -0.07, "C14": -0.01, "H1": 0.12, "H2": 0.09, "H3": 0.09, "H4": 0.08, "H5": 0.09, "H6": 0.04, "H7": 0.14, "H8": 0.08, "H9": 0.07, "H10": 0.01, "H11": 0.05, "N1": -1.23, "N2": -1.29, "N3": -1.29}, "mean_basin_volumes_Å3": {"C": 9.2, "H": 6.1, "N": 17.7, "S": 24.8, "F": 15.2}}, "structure": {"cell": {"a": 7.195, "b": 8.709, "c": 10.876, "alpha": 104.57, "beta": 91.94, "gamma": 110.22}, "sites": [["C", "2i", 0.0247, 0.3029, 0.3654], ["C", "2i", 0.0471, 0.8152, 0.4535], ["C", "2i", 0.0753, 0.3025, 0.4903], ["C", "2i", 0.1581, 0.8182, 0.6989], ["C", "2i", 0.1605, 0.4212, 0.2977], ["C", "2i", 0.2232, 0.9349, 0.5249], ["C", "2i", 0.2313, 0.4855, 0.0347], ["C", "2i", 0.2326, 0.639, 0.1169], ["C", "2i", 0.2425, 0.3468, 0.0742], ["C", "2i", 0.2484, 0.483, 0.9055], ["C", "2i", 0.2853, 0.9386, 0.6479], ["C", "2i", 0.3009, 0.1894, 0.2075], ["C", "2i", 0.2689, 0.0631, 0.0771], ["C", "2i", 0.3458, 0.5566, 0.3832], ["H", "2i", 0.0069, 0.8135, 0.3563], ["H", "2i", 0.0725, 0.4809, 0.2569], ["H", "2i", 0.2133, 0.3953, 0.5466], ["H", "2i", 0.1204, 0.9639, 0.0555], ["H", "2i", 0.2231, 0.1274, 0.2762], ["H", "2i", 0.3051, 0.631, 0.4671], ["H", "2i", 0.4268, 0.0307, 0.701], ["H", "2i", 0.3795, 0.0034, 0.0678], ["H", "2i", 0.4602, 0.2542, 0.2441], ["H", "2i", 0.4423, 0.4973, 0.4147], ["H", "2i", 0.4308, 0.6429, 0.3309], ["N", "2i", 0.2198, 0.3165, 0.1879], ["N", "2i", 0.2382, 0.7693, 0.1816], ["N", "2i", 0.2658, 0.4828, 0.7996], ["S", "2i", 0.2977, 0.19, 0.9643], ["F", "2i", 0.2144, 0.821, 0.8198], ["F", "2i", 0.3403, 0.0537, 0.4737]], "relaxed_in": "r²SCAN+rVV10", "starting_structure": "a measured one from the Crystallography Open Database"}, "ground_state": {"method": "r²SCAN+rVV10", "program": "our DFT code", "energy_above_hull_meV_per_atom": 334, "magnetic_order": "none"}, "notes_on_the_results": {"notes": ["The remaining notes are on the crystal's structure and ground state.", "Its volume ends 8% smaller and its cell's a ends 6% shorter than in the measured structure from which it began. The calculation leaves out thermal and zero-point expansion."]}, "run_times": {"this_property": ["Our DFT code, r²SCAN+rVV10 single point with Bader charges (62 atoms, 72 k-points): 60 s on 16 vCPUs (Intel Xeon)."]}}